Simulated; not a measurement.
{"material": "amorphous Ag₆Te₈₇Se₇", "family": "selector and phase-change alloys", "design": {"base": "Te", "second": "Ag", "second_percent": 6, "third": "Se", "third_percent": 7, "fourth": null, "fourth_percent": 0}, "nominal_atomic_percent": {"Ag": 6.0, "Se": 7.0, "Te": 87.0}, "method": "The learned potential PET-MAD-S 1.6 cooled 6 melts of about 100 atoms (starting temperature 800 K) at 6.1 to 6.6 K/ps, under 1 GPa and with its pressure corrected to DFT's, to 45% of their starting temperature, and then to 300 K in a few ps. r²SCAN+rVV10 then relaxed each glass's atoms and volume at 0 K. The melts were cooled under a load, which was chosen to bring six trial glasses near their measured densities. So fast a quench leaves more disorder than a real glass has, and the composition may really crystallise or unmix. VASP then calculated the cells in r²SCAN+rVV10 at one k-point, without spin. A cell counts as relaxed if no force is over 0.15 eV/Å. A learned potential proposes how the ions follow a strain or a field, and directions in which it slides are pinned. That can leave one cell's modulus a fifth too high. The moduli are Voigt's averages, an upper bound. Neighbours are counted within 0.4 Å of the sum of their covalent radii but not across four-membered rings, and their means are over the atoms. The mean bond length averages each kind of bond's median. The formation energy is from the elements' crystals and molecules, whose runs had their own cutoff and k-meshes, with no correction. The electrons' responses are plain r²SCAN's. The spectrum is of independent electrons on a finer mesh, with the empty bands raised by HSE06's shift. Tauc's line is fitted where α is 100,000 to 400,000 per cm. The index is at 1550 nm, from that spectrum alone. The index leaves out the defects' absorption, below the Tauc gap or under 0.25 eV in r²SCAN. A nearly gapless cell's index can be a fifth from the others'.", "check_against_measurements": {"summary": "Against measurements on chalcogenide films and glasses, this method's mean error, and its root-mean-square error in a change, were: density 3% low and 4% (32 cases, and 1 with no value); Young's modulus 14% low and 20% (32 cases); index 7% high and 11% (18 cases); dielectric constant κ 4% high and 24% (8 cases, and 2 with no value); Tauc gap 22% low and 29% (27 cases). Over amorphous materials of all sorts, they were 1% high and 2% for 50 bond lengths, and 1% high and 13% for 53 coordination numbers. Between like materials the Tauc gap did no better than predicting no change. There were too few cases to judge dielectric constant κ. No formation energy or thermal conductivity was compared.", "properties": {"density": {"bar": "met", "least_change_taken_as_resolved": "10%"}, "Young's modulus": {"bar": "missed, with an error in a change of 20%, against a bar of 13% and 44% for predicting no change", "least_change_taken_as_resolved": "22%"}, "refractive index": {"bar": "missed, with an error in a change of 11%, against a bar of 3.5% and 22% for predicting no change", "least_change_taken_as_resolved": "13%"}, "mean bond length": {"bar": "missed, with an error in a change of 2.7% among films, against a bar of 2% and 22% for predicting no change", "least_change_taken_as_resolved": "4%"}, "mean coordination number": {"bar": "missed, with an error in a change of 13% (15% among films), against a bar of 10% and 69% for predicting no change", "least_change_taken_as_resolved": "17%"}}, "failed": {"Tauc gap, between like materials": "an error in a change of 29%, against a bar of 9% and 24% for predicting no change"}}, "density_g_per_cm3": {"mean": 5.946, "standard_error": 0.01, "cells": 6}, "youngs_modulus_gpa": {"mean": 21.373, "standard_error": 0.919, "cells": 6}, "refractive_index": {"mean": 5.157, "standard_error": 0.107, "cells": 4}, "mean_coordination": {"mean": 2.68, "standard_error": 0.017, "cells": 6}, "mean_bond_length_angstrom": {"mean": 2.845, "standard_error": 0.003, "cells": 6}, "formation_energy_ev_per_atom": {"mean": 0.107, "standard_error": 0.002, "cells": 6}, "reuss_lower_bound_on_youngs_modulus_gpa": 19.335, "neighbours": {"Ag": {"Se": {"number": 0.417, "median_distance_angstrom": 2.741}, "Te": {"number": 3.944, "median_distance_angstrom": 2.841}}, "Se": {"Ag": {"number": 0.357, "median_distance_angstrom": 2.741}, "Te": {"number": 1.905, "median_distance_angstrom": 2.612}}, "Te": {"Ag": {"number": 0.272, "median_distance_angstrom": 2.841}, "Se": {"number": 0.153, "median_distance_angstrom": 2.612}, "Te": {"number": 2.172, "median_distance_angstrom": 2.882}}}, "notes_on_the_results": {"remarks": ["Cell 1 gave no response to a field. Its gap in r²SCAN is under 0.25 eV, which is too narrow for a finite field.", "Cell 2 gave no response to a field. Its gap in r²SCAN is under 0.25 eV, which is too narrow for a finite field.", "Cell 3 gave no response to a field. Its gap in r²SCAN is under 0.25 eV, which is too narrow for a finite field.", "Cell 4 gave no response to a field. Its gap in r²SCAN is under 0.25 eV, which is too narrow for a finite field.", "HSE06's highest filled and lowest empty levels at Γ, which may be a defect's, lie 0.49, 0.28, 0.22, 0.31 eV apart in the cells. It puts the six levels on each side of the gap 0.22 eV further apart, on average, than r²SCAN does.", "No Tauc gap is given, since the fitted line ends below the cells' lowest transitions.", "The cells' own indices are 5.172, 5.173, 5.414, 4.884, and those cells' mean density is 5.947 g/cm³.", "These cells' mean spectrum absorbs at the index's wavelength (α is about 100,000 cm⁻¹), so that figure is the real part."]}, "run_times": ["melt and quench on the learned potential PET-MAD-S 1.6 (with VASP's single points, to correct its pressure), 6 runs (100 atoms): 3,601 to 6,275 s each on 4 vCPUs (AMD EPYC, Intel Xeon).", "r²SCAN+rVV10 relaxation in VASP, 6 runs (100 atoms): 1,071 to 4,260 s each on 16 vCPUs (AMD EPYC, Intel Xeon).", "a step, with no result, 4 runs: 69 to 152 s each on 16 vCPUs (AMD EPYC, Intel Xeon).", "r²SCAN+rVV10 elastic constants in VASP, 6 runs (100 atoms): 1,348 to 2,783 s each on 16 vCPUs (AMD EPYC, Intel Xeon).", "HSE06 levels in VASP, 4 runs (100 atoms): 230 to 407 s each on 16 vCPUs (AMD EPYC, Intel Xeon).", "r²SCAN optical spectrum in VASP, 4 runs (100 atoms): 455 to 1,159 s each on 16 vCPUs (AMD EPYC, Intel Xeon)."]}